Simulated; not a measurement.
{"formula": "YbAu2", "space_group": "I4/mmm", "property": "orbital make-up of the electronic states", "method": {"name": "r²SCAN, with Löwdin's projections of the states", "program": "our DFT code", "known_error": "In our tests on 61 crystals, our DFT code and VASP agreed within 0.05 eV on a centre and 1 point on a share nine times in ten, but another choice of orbitals often changes a share by 10 to 60% of itself, and typically moves a centre by 0.1 eV, or by 0.3 for an early metal's d and 0.7 for a metal's p."}, "notes": ["Our DFT code projects the states on free atoms' orbitals, made orthogonal by Löwdin's method, and our own script averages over energy, so counts and shares are approximate.", "A shell's centre is the mean energy of the middle 80% of its filled states, over all its element's atoms, and its marks are the means around their 10% and 90% points. Its count includes its share of the bonds, so a formally empty shell has one too.", "Energies are from the Fermi level, and states are counted down to −12 eV, or −17 for Yb 5d. A shell may have gaps between its marks, so its centre is a mean and needn't be a level. Weight in a distant band can pull a mark far out, and the centre too.", "Densities of states are of both spins, and are converged to about 5%, except beside narrow peaks and in dips. Those at the Fermi level are averaged over about 0.1 eV, so beside a steep edge they take in its tail.", "The rest of the states lies in shells that aren't named, such as most elements' outer s, or in no orbital, as between the atoms. Most metals' empty p shells aren't projected on, so their neighbours' counts and shares take in part of that weight.", "The d shell of Yb is wide enough to take in part of the neighbours' states, so its weight in the filled states and at the Fermi level can be too high.", "These states are calculated without spin–orbit coupling, which would split Au 5d and Yb 4f.", "The remaining notes are on the crystal's structure and ground state.", "r²SCAN binds trivalent Yb too weakly, by about 0.6 eV for each Yb atom beyond its usual error, and divalent YbCl₂ by 0.4, in our tests against measurement. It also puts Yb's filled 4f levels too high, which narrows the gap of a compound of divalent Yb or closes it."], "caution": "The crystal's structure or ground state is in some doubt; see the notes after the results.", "structure": {"cell": {"a": 3.718, "c": 9.036}, "sites": [["Yb", "2a", 0, 0, 0], ["Au", "4e", 0, 0, 0.3342]], "relaxed_in": "r²SCAN", "starting_structure": "a measured one from the Crystallography Open Database"}, "values": {"filled_shells": {"Yb 5d": {"electrons_per_atom": 2.2, "centre_eV": -3.31, "lower_mark_eV": -6.1, "upper_mark_eV": -0.4}, "Yb 4f": {"electrons_per_atom": 13.6, "centre_eV": -0.69, "lower_mark_eV": -1.0, "upper_mark_eV": -0.3}, "Au 5d": {"electrons_per_atom": 9.7, "centre_eV": -4.51, "lower_mark_eV": -5.7, "upper_mark_eV": -3.3}}, "states_at_the_fermi_level_per_eV_per_atom": 1.49, "mean_states_per_eV_per_atom_in_ranges_from_the_fermi_level": {"−1.5 to 0 eV": 3.29, "−0.3 to 0 eV": 1.24, "0 to 0.3 eV": 0.71, "0 to 1.5 eV": 0.38}, "shares_at_the_fermi_level_percent": {"Yb 4f": 78, "Yb 5d": 12, "Au 5d": 2, "the rest": 9}, "states_at_the_fermi_level_per_eV_per_atom_of_its_element": {"Yb 5d": 0.52, "Yb 4f": 3.48, "Au 5d": 0.04}}, "ground_state": {"method": "r²SCAN", "program": "our DFT code", "energy_above_hull_meV_per_atom": 0, "magnetic_order": "antiferromagnetic"}, "notes_on_the_results": {"notes": ["Within 1.5 eV of the Fermi level the density of states, per eV and atom and averaged over about 0.1 eV, is highest (12.88) at −0.75 eV. It stays above half of that from −0.88 to −0.68 eV. Within 1.5 eV of the Fermi level it is lowest (0.20) at the upper end of that range.", "The remaining notes are on the crystal's structure and ground state.", "Its volume ends 7% larger than in the measured structure from which it began, which is beyond the usual error.", "DFT often gives a metal weak moments that the real one lacks, so this one's may not be real.", "Spin–orbit coupling takes the ground state's density of states at the Fermi level from 1.49 to 1.94 per eV per atom. So large a change may come from a sharp peak, and is then unreliable.", "Spin–orbit coupling takes the ground state's largest spin moment from 0.35 to 0.24 μB."]}, "run_times": {"this_property": ["Our DFT code, r²SCAN single point with density of states (6 atoms, 10×10×10 k-mesh, 19×19×19 k-mesh for the density of states, spin-polarised): 2.9 min on 16 vCPUs (AMD EPYC)."]}}